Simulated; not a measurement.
{"formula": "TlAgTe2", "space_group": "I-4m2", "property": "relaxed structure and ground state", "method": {"name": "MS2", "program": "VASP 6.6.1", "in_general": "The crystal is relaxed with density functional theory in VASP, a plane-wave PAW code, using MS2, a meta-GGA functional, with spin. DFT starts from a learned potential's guess (PET-MAD or PET-OMat) where that lies near the starting structure, and from the starting structure too where the guess goes far. A few collinear magnetic orders are tried wherever a moment survives, and the relaxation keeps the starting symmetry unless such an order lowers it. All this is at 0 K, for perfectly ordered crystals, without zero-point energy, spin–orbit coupling, a Hubbard U or long-range dispersion forces. VASP gives the energies, forces and stresses, and our own optimiser moves the atoms and the cell, with the stress corrected for the finite cutoff. In our tests, runs on one structure settled in states up to 0.17 eV per atom apart, and volumes were up to 8% too small."}, "caution": "Some of these results are doubtful; see the notes after them.", "values": {"volume_Å3_per_atom": 27.57, "density_g_per_cm3": 8.54, "formation_energy_eV_per_atom": -0.008, "band_gap_eV": 0.0, "magnetic_order": "none"}, "structure": {"cell": {"a": 3.351, "c": 19.642}, "sites": [["Tl", "2a", 0, 0, 0], ["Ag", "2c", 0, 0.5, 0.25], ["Te", "4e", 0, 0, 0.3636]], "relaxed_in": "MS2", "starting_structure": "a calculated one from the Materials Project", "before_relaxation": {"space_group": "I-4m2", "cell": {"a": 3.569, "c": 19.01}, "sites": [["Tl", "2a", 0, 0, 0], ["Ag", "2c", 0, 0.5, 0.25], ["Te", "4e", 0, 0, 0.3653]]}}, "notes_on_the_results": {"notes": ["Relaxed TlAgTe₂: space group I-4m2, 4 atoms in the primitive cell, 27.57 Å³ per atom, 8.54 g/cm³", "Neighbours: Tl has 4 Tl at 3.35 Å and 8 Te at 3.58 Å. Ag has 4 Te at 2.79 Å and 4 Ag at 3.35 Å. Te has 2 Ag at 2.79 Å (74° apart) and 4 Tl at 3.58 Å.", "Formation energy: −0.008 eV per atom, from hcp Tl (space group P6_3/mmc), fcc Ag (space group Fm-3m) and trigonal Te (space group P3_121).", "Magnetism: no moments. No lower state came from starting with parallel spins.", "Band gap (MS2): none, so it is a metal. The density of states at the Fermi level, averaged over about 0.1 eV, is 0.36 per eV per atom."], "on_the_method": {"caveats": ["This structure dates from 1964 and is doubtful: its published cell changes greatly when it is relaxed."]}}, "run_times": {"this_calculation": ["The learned potential PET-MAD, first guess at the structure, which DFT may not use (4 atoms): 10 s on 4 vCPUs (AMD EPYC).", "VASP, MS2 single point, 3 runs (4 atoms, light settings): from 39 s (49 k-points, spin-polarised) to 93 s (243 k-points, spin-polarised) on 4 vCPUs, summing to 3.2 min.", "The learned potential PET-OMat, finite-difference Hessian to precondition DFT's relaxation, 2 runs (4 atoms): 7 s each on 4 vCPUs (AMD EPYC).", "VASP, MS2 relaxation (4 atoms, 243 k-points, 7 steps): 7.1 min on 4 vCPUs (Intel Xeon).", "VASP, MS2 relaxation (4 atoms, 1,125 k-points, 11 steps): 13 min on 16 vCPUs (AMD EPYC).", "VASP, MS2 single point with band energies (4 atoms, 400 k-points, bands at 106 k-points): 4.8 min on 4 vCPUs (AMD EPYC).", "Together these used 4.4 vCPU-hours."]}}